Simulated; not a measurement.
{"formula": "La2Ti2O7", "space_group": "Cmc2_1", "property": "lattice thermal conductivity", "of": {"temperature_K": 300}, "method": {"name": "harmonic phonons by finite displacements in r²SCAN", "program": "Our DFT code for the forces and phonopy 4.13 for the interpolation, with our own scripts for the force constants and sums", "known_error": "In our tests of r²SCAN, 11 of 136 crystals with a measured structure had an imaginary mode, and in 7 crystals whose lowest mode was at 20i to 73i cm⁻¹, VASP's lay within 9 cm⁻¹ of it."}, "notes": ["Wavevectors q are in the reciprocal axes of the conventional cell.", "The remaining notes are on the crystal's structure and ground state.", "A real form can lie above another if it is made at high pressure or temperature. DFT can also misrank two forms, as r²SCAN puts rutile above anatase, and hcp Co above bcc.", "In a wide-gap oxide of Ti, V, Nb, Ta, Mo or W, the gap in r²SCAN is typically 0 to 15% below the measured edge of absorption, by our tests."], "caution": "The crystal's structure or ground state is in some doubt; see the notes after the results.", "structure": {"cell": {"a": 3.908, "b": 25.593, "c": 5.582}, "sites": [["La", "4a", 0, 0.0525, 0], ["La", "4a", 0, 0.2022, 0.417], ["Ti", "4a", 0, 0.337, 0.4581], ["Ti", "4a", 0, 0.4392, 0.9973], ["O", "4a", 0, 0.0497, 0.5272], ["O", "4a", 0, 0.1535, 1], ["O", "4a", 0, 0.2805, 0.6734], ["O", "4a", 0, 0.2976, 0.1935], ["O", "4a", 0, 0.383, 0.8091], ["O", "4a", 0, 0.4077, 0.3168], ["O", "4a", 0, 0.4889, 0.7371]], "relaxed_in": "r²SCAN", "starting_structure": "a calculated one from the Materials Project"}, "values": {"conductivity_W_per_m_K": null}, "ground_state": {"method": "r²SCAN", "program": "our DFT code", "energy_above_hull_meV_per_atom": 7, "magnetic_order": "none"}, "notes_on_the_results": {"notes": ["No conductivity was calculated, since the Boltzmann equation needs every phonon to be real.", "There are imaginary modes at 2 of the 6 wavevectors that were calculated. The lowest calculated mode is 91i cm⁻¹ at q = (1/2, 1/2, 0). It has 84% of its kinetic energy on O and 15% on La. O moves furthest. So the crystal would distort at 0 K, unless zero-point motion prevents it. Heat can make such a structure stable, which harmonic phonons can't show.", "The remaining notes are on the crystal's structure and ground state.", "The crystal lies 7 meV per atom above another structure of this formula, a measured one (COD 1001022) in space group P2_1."]}, "run_times": {"this_property": ["Our DFT code, r²SCAN single point (22 atoms, 120 k-points): 56 s on 4 vCPUs (AMD EPYC).", "Our DFT code, r²SCAN single point, 176 runs: from 18 s (22 atoms, 120 k-points) to 95 s (44 atoms, 60 k-points) on 16 vCPUs (AMD EPYC), summing to 2.2 h.", "Our DFT code, r²SCAN DFPT permittivity and Born charges with their ground state (22 atoms, 40 k-points, further k-points of its own for the field's response): 22 s on 16 vCPUs (AMD EPYC).", "phonopy, phonon spectrum and thermal properties from given force constants (22 atoms): 6 s on 4 vCPUs (AMD EPYC).", "phonopy, phonon density of states from given force constants (22 atoms): 3 s on 4 vCPUs (AMD EPYC).", "Together these used 35 vCPU-hours."]}}